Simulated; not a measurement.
{"formula": "V3Mn2Rh", "space_group": "P4/mmm", "property": "plasma frequency and Fermi velocity", "method": {"name": "r²SCAN", "program": "The DFT code and BoltzTraP2 26.3.1", "known_error": "In our tests on 28 metals, its plasma frequencies missed the measured ones by 13% in the median and were mostly too high, most of all in the magnets Fe and FeSn, at 1.7 and 2.6 times the measured."}, "notes": ["BoltzTraP2 interpolated the bands from 576 irreducible k-points. The sums over the Fermi surface are at 300 K, without spin–orbit coupling. The plasma frequency is Drude's, unscreened. All electrons are taken to have one mean free path λ, which isn't calculated. Correlations that make electrons heavier are left out.", "These are the figures of the magnetic order that is given, and can change much with that order.", "The remaining notes are on the crystal's structure and ground state.", "r²SCAN can give a metal moments that are too large, or that the real one lacks, and can choose the wrong order.", "r²SCAN's large moments on V made several metals' volumes over 5% too large in our tests."], "values": {"plasma_frequency_eV": 4.36, "rms_fermi_velocity_1e5_m_per_s": 4.06, "resistivity_times_mean_free_path_1e-16_ohm_m2": 12.0, "lowest_plasma_frequency_eV": 4.2, "highest_plasma_frequency_eV": 4.66, "resistivity_times_mean_free_path_along_best_axis_1e-16_ohm_m2": 11.8, "resistivity_times_mean_free_path_along_worst_axis_1e-16_ohm_m2": 12.4, "spin_polarisation_of_current_percent": -56}, "structure": {"cell": {"a": 2.973, "c": 9.171}, "sites": [["V", "1a", 0, 0, 0], ["V", "2g", 0, 0, 0.3259], ["Mn", "2h", 0.5, 0.5, 0.1623], ["Rh", "1d", 0.5, 0.5, 0.5]], "relaxed_in": "r²SCAN", "starting_structure": "a calculated one from the Alexandria database"}, "ground_state": {"method": "r²SCAN", "program": "dft", "energy_above_hull_meV_per_atom": 60, "magnetic_order": "ferrimagnetic"}, "notes_on_the_results": {"notes": ["The plasma frequency is 4.20 eV in the ab plane and 4.66 along c, with a root mean square of 4.36.", "The resistivity times λ is 11.8 × 10⁻¹⁶ Ω m² in the ab plane and 12.4 along c, with a harmonic mean of 12.0.", "The mean plasma frequency is 2.04 eV for the majority spin and 3.85 eV for the minority spin, which add in squares. In these sums the two spins have 0.32 and 0.27 states per eV and atom, with root-mean-square velocities of 2.58 and 5.31 × 10⁵ m/s. With one relaxation time, the current's spin polarisation is 56%, in favour of the minority spin."]}, "run_times": {"this_property": ["r²SCAN single point with band energies (6 atoms, 1,152 k-points, bands at 98 k-points, spin-polarised): 31 s on 4 vCPUs (AMD EPYC).", "r²SCAN single point with band energies, 4 runs (6 atoms, 1,152 k-points, spin-polarised): from 13 s (bands at 320 k-points) to 18 s (bands at 576 k-points) on 16 vCPUs (AMD EPYC), summing to 63 s.", "BoltzTraP2, band interpolation and Boltzmann transport, 3 runs (6 atoms): from 10 s (13 bands, 98 irreducible k-points) to 12 s (14 bands, 576 irreducible k-points) on 4 vCPUs (AMD EPYC), summing to 32 s.", "Together these used 21 vCPU-minutes."]}}